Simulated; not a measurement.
{"formula": "Be2MnF6", "space_group": "C2/c", "property": "effective masses", "method": {"name": "r²SCAN+U without spin–orbit coupling or phonons, as the bare bands' conductivity masses, averaged over each edge's carriers at 300 K", "program": "The DFT code and BoltzTraP2 26.3.1"}, "notes": ["A carrier's mass is the harmonic mean over directions.", "The distance to the next band is the least at one k-point, among the states within 0.1 eV of the edge.", "A density-of-states mass is that of one band with both spins which would hold as many carriers.", "The moments are held in their order, which a real crystal may have lost at 300 K. Another order, even of nearly the same energy, can halve or double a heavy mass.", "These masses can depend strongly on the U, and with the same U two codes differed by a quarter in one of our tests. Real carriers in such a crystal may hop as small polarons, which are left out.", "Coordinates of k are in the reciprocal axes of the conventional cell.", "The remaining notes are on the crystal's structure and ground state.", "In our tests on five chlorides and bromides, the gap in r²SCAN with a U was up to 1.5 eV too narrow. We have tested no fluoride, whose gap may be several eV too narrow.", "r²SCAN+U can choose the wrong magnetic order, or give one to a crystal that really has none."], "caution": "Some of these results are doubtful; see the notes after them.", "values": {"electron_mass_mₑ": 0.66, "electron_masses_by_direction_mₑ": {"at 13° from [10−1]": 0.65, "at 22° from [101]": 0.66, "along b": 0.67}, "electron_density_of_states_mass_mₑ": 0.41, "effective_density_of_conduction_states_at_300_K_per_cm3": 6.6e+18, "conduction_bottom_at": "Γ", "distance_to_the_next_conduction_band_of_its_spin_eV": 2.85, "distance_to_the_conduction_bottom_of_the_other_spin_eV": 0.67, "hole_mass_mₑ": 6.8, "hole_masses_by_direction_mₑ": {"at 6° from a": 4.7, "along b": 5.7, "at 6° from the normal to the ab plane": 19}, "hole_density_of_states_mass_mₑ": 7.6, "effective_density_of_valence_states_at_300_K_per_cm3": 5.3e+20, "valence_top_at": "zone-boundary point k = (1, 0, −0.5)", "distance_to_the_next_valence_band_of_its_spin_eV": 0.0, "distance_to_the_valence_top_of_the_other_spin_eV": 2.77}, "structure": {"cell": {"a": 9.709, "b": 9.009, "c": 5.148, "beta": 108.54}, "sites": [["Be", "8f", 0.2021, 0.0791, 0.2297], ["Mn", "4e", 0, 0.3782, 0.25], ["F", "8f", 0.1263, 0.4338, 0.6612], ["F", "8f", 0.1474, 0.0072, 0.4554], ["F", "8f", 0.1535, 0.2404, 0.1927]], "relaxed_in": "r²SCAN+U (U = 1.7 eV on Mn)", "starting_structure": "a calculated one from the Alexandria database"}, "ground_state": {"method": "r²SCAN+U", "program": "dft", "energy_above_hull_meV_per_atom": 18, "magnetic_order": "ferromagnetic", "kind_of_order_is_decided_in_this_method": false}, "notes_on_the_results": {"notes": ["Two bands of one spin meet at the valence top, to within 5 meV.", "The remaining notes are on the crystal's structure and ground state.", "The magnetic order is undecided, since the lowest states are too close to rank with confidence.", "The gap depends on the order: in r²SCAN+U and on the same k-points, another state, with opposed spins and no net moment, has a gap that is 0.35 eV wider."], "on_the_method": {"known_error": "We have no test on magnets or on bands as narrow as its holes', whose masses depend strongly on the functional and the U, and whose real carriers often hop as small polarons."}}, "run_times": {"this_property": ["r²SCAN+U single point with band energies, 6 runs (18 atoms, 192 k-points, spin-polarised): from 11 s (bands at 1 k-point) to 71 s (bands at 320 k-points) on 16 vCPUs, summing to 3.9 min.", "BoltzTraP2, band interpolation and Boltzmann transport (18 atoms, 5 bands, 477 irreducible k-points): 7 s on 4 vCPUs (AMD EPYC).", "Together these used 63 vCPU-minutes."]}}